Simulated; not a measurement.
{"material": "amorphous Si₅₀K₂₉P₂₁ oxide", "nominal_atomic_percent": {"K": 10.86, "O": 62.55, "P": 7.87, "Si": 18.73}, "how_its_cells_were_made": "The learned potential PET-MAD-S 1.6 cooled 6 melts of about 98 atoms (starting temperature 3200 to 4100 K) at 70 to 91 K/ps, with its pressure corrected to DFT's, to 45% of their starting temperature, and then to 300 K in a few ps. VASP, in r²SCAN+rVV10 without spin, then relaxed each glass's atoms and volume at 0 K. Springs kept the hot anions from pairing. So fast a quench leaves more disorder than a real glass has, and the composition may really crystallise or unmix.", "cell": "Number 2 of 6. One cell's values scatter about the glass's.", "atoms_in_the_cell": {"K": 11, "O": 61, "P": 7, "Si": 19}, "structure": {"method": "A learned potential's quench, last relaxed in r²SCAN+rVV10 by our DFT code.", "cubic_cell_side_angstrom": 11.438, "positions_angstrom": {"K": [[2.39, 5.7, 7.48], [2.15, 2.0, 1.71], [1.75, 10.63, 5.8], [11.17, 9.54, 2.42], [3.36, 10.27, 2.12], [0.21, 5.7, 10.55], [4.93, 9.68, 7.25], [0.98, 4.92, 3.08], [8.97, 3.32, 4.29], [7.76, 10.41, 4.51], [11.0, 8.13, 6.72]], "O": [[10.35, 5.49, 1.31], [3.29, 1.39, 5.33], [4.41, 1.17, 3.1], [9.91, 0.6, 3.84], [3.37, 8.08, 3.75], [3.28, 0.72, 11.14], [2.8, 0.95, 7.9], [7.59, 6.36, 0.1], [1.65, 9.33, 0.41], [3.83, 6.74, 1.72], [7.62, 3.67, 0.34], [9.16, 4.08, 8.37], [0.97, 0.22, 3.44], [5.09, 8.37, 10.9], [2.1, 6.18, 4.93], [10.03, 5.89, 3.81], [10.04, 10.55, 10.88], [7.38, 10.42, 7.01], [9.02, 7.48, 2.04], [8.25, 1.13, 11.38], [11.37, 1.89, 8.05], [2.64, 10.12, 9.37], [9.32, 9.24, 8.67], [5.64, 5.02, 1.37], [5.1, 5.74, 6.48], [8.08, 5.19, 2.39], [4.87, 6.99, 8.69], [0.01, 2.57, 3.35], [3.18, 4.36, 1.24], [7.07, 7.3, 7.22], [4.67, 0.32, 9.31], [5.59, 10.78, 0.22], [1.87, 3.08, 6.7], [7.13, 6.21, 4.86], [5.81, 3.87, 4.83], [0.16, 1.36, 5.55], [4.53, 2.88, 7.02], [8.7, 0.26, 8.96], [0.31, 8.84, 9.59], [2.64, 7.64, 9.98], [1.02, 3.26, 9.91], [1.25, 0.72, 9.8], [7.2, 3.01, 6.85], [6.91, 9.78, 9.54], [4.73, 5.99, 3.85], [9.68, 7.94, 10.96], [10.75, 3.8, 6.32], [7.46, 8.96, 0.53], [5.71, 1.92, 11.36], [10.52, 1.7, 10.34], [5.68, 8.15, 2.75], [5.79, 1.33, 5.26], [7.26, 2.63, 9.43], [6.63, 5.0, 8.52], [11.25, 5.81, 8.03], [8.84, 8.28, 5.39], [2.77, 8.22, 6.25], [4.47, 10.69, 4.79], [4.27, 5.83, 10.91], [1.03, 8.47, 4.44], [9.07, 5.79, 6.47]], "P": [[2.2, 7.68, 4.96], [0.4, 1.98, 9.54], [4.18, 5.39, 0.96], [11.31, 1.17, 3.9], [9.5, 5.99, 2.44], [4.52, 7.32, 3.07], [4.5, 0.71, 4.5]], "Si": [[2.91, 0.29, 9.48], [0.3, 2.56, 6.6], [10.13, 4.96, 7.35], [8.43, 7.69, 0.52], [4.2, 7.28, 10.13], [8.13, 7.02, 5.92], [7.22, 2.33, 11.0], [7.24, 5.06, 1.01], [3.14, 2.07, 6.81], [4.89, 0.6, 10.9], [10.22, 9.16, 10.01], [6.28, 9.48, 10.98], [8.02, 10.28, 8.4], [1.8, 9.06, 10.32], [5.83, 2.77, 6.03], [7.6, 3.7, 8.29], [5.74, 5.47, 5.01], [9.38, 0.52, 10.38], [5.98, 6.27, 7.76]]}}, "density": {"method": "The volume that VASP's r²SCAN+rVV10 gave after the learned potential's quench.", "known_error": "It was 4% from the measured density (root mean square) in 45 oxide glasses and dense films.", "g_per_cm3": 2.39}, "thermal_conductivity": {"method": "Calculated by the harmonic theory of Allen and Feldman, in r²SCAN+rVV10 without spin, by our plane-wave PAW DFT code. That relaxed the cell's atoms again at its volume, to 0.003 eV/Å, and found its force constants by perturbation theory, at 500 eV and Γ. They were interpolated to 4×4×4 wavevectors, with the long-ranged forces of the Born charges. A mode's diffusivity sums its couplings to the others by the heat flux, and we gave that sum's delta function a Gaussian's standard deviation of 1.4 meV, which is four spacings of the lower half of the modes. The modes have Bose–Einstein statistics, and the structure is frozen at every temperature. Anharmonicity, the long free paths of sound waves, any electrons' heat and a film's interfaces are left out.", "known_error": "It usually reads low, and it failed its check on films. For about 55 bulk oxide glasses at room temperature, it gave a median 0.8 of the measured value, and 0.65 to 1.1 for eight in ten. About a quarter of those were measured as diffusivities, which we multiplied by our own heat capacities. For 19 oxide and nitride films the median was 0.8 too, but that range was 0.5 to 1.6, and it predicted the changes between one laboratory's films no better than assuming none. In–Zn and In–Ga–Zn oxides read 0.45 to 0.75, and no oxide of Hf or Zr could be checked. Other temperatures are nearly unchecked, and the cold values can be much lower still, as Si₃N₄'s was at 100 K.", "at_300_k_w_per_m_k": 0.559, "along_x_y_and_z_at_300_k_w_per_m_k": [0.681, 0.602, 0.395], "by_temperature_w_per_m_k": {"100 K": 0.319, "150 K": 0.411, "200 K": 0.476, "250 K": 0.523, "300 K": 0.559, "400 K": 0.611, "500 K": 0.644, "600 K": 0.667}}, "dielectric_response": {"method": "Perturbation theory in r²SCAN+rVV10 by our DFT code, on a shifted 2×2×2 mesh, with the ions' part from the harmonic modes at Γ. One soft mode can dominate that part in a cell.", "known_error": "These weren't themselves checked against measurements. In 356 oxide cells both constants were a median 2% above those of a method in VASP, whose static constant erred by about 25% against measured oxides. That one was 1.6 to 1.8 times too high for five of nine films with much La or Zr, and only 0.4 to 0.6 of the four highest measured constants, those of Nb₂O₅, SrTa₂O₆, LaLuO₃ and a bismuth borate.", "electronic_dielectric_constant": 2.22, "static_dielectric_constant": 5.23, "mean_born_charges_e": {"K": 1.18, "O": -1.55, "P": 3.19, "Si": 3.12}}, "run_times": ["r²SCAN+rVV10 relaxation, perturbation theory with a field and Allen–Feldman sums in our DFT code (98 atoms): 535 s on 16 vCPUs (AMD EPYC)."]}